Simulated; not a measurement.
{"film": "amorphous In–Ga–Zn oxide (In:Ga:Zn = 2:1:1)", "defect": "one added H", "method": "Plane-wave PAW DFT in VASP 6.6.1, with the potentials In_d, Ga_d_GW, Zn, O and H, at 450 eV, in a periodic amorphous cell of about 72 metal atoms, made self-consistent at the one k-point (¼, ¼, ¼). Each run begins with a rough one in PBEsol, which in a charged cell gives a BRMIX warning, as it starts from neutral atoms. Every run is a single point at a structure that r²SCAN relaxed in our DFT code, in a cell that a learned potential had quenched. A defect's structure is a minimum from a search about one site. It needn't be the lowest there, nor its charge the stable one. The cell has one defect for about 100 O, and a uniform background cancels any charge. Its O are matched to the perfect film's by the least movement, which also names any vacant site, and a distance from the defect is from the nearest of that site and its H. r²SCAN and LAK are meta-GGAs, and HSE06 is a screened hybrid. A quadrupole coupling, as NMR sees it, is C_Q = eQV_zz/h, where V_zz is the largest principal value in size of the electric field gradient at the nucleus, with the atoms at rest and no spin. η is that tensor's asymmetry, from 0 to 1, and near 1 the sign of C_Q means little. Q is 2.85783 for ²H, −25.58 for ¹⁷O, 772 for ¹¹⁵In, 107 for ⁷¹Ga and 122 for ⁶⁷Zn, in mb (Pyykkö, Mol. Phys. 116, 1328, 2018), the last good to 8%. The cores are frozen, so their polarisation is left out. The atoms described are any H, any hydroxyl's O, the nearest metal to any H on metal and, where electrons are trapped, the nearby metal or pair of metals whose spheres gain most s electrons in r²SCAN. Beside an H, those must also match the metals that hold the electrons in our DFT code. If that leaves no O or no metal, the most changed one is added, which is that within 4 Å whose 1s level the defect moves most, up or down. In, Ga and Zn count as bonded to O within 2.65, 2.35 and 2.5 Å, and to H within 2.45, 2.2 and 2.25, and H to O within 1.3.", "film's_making": "The film is modelled by 8 cubic, periodic and stoichiometric cells of 171 atoms, with no surface and no hydrogen of their own. A learned potential cooled each from a melt, at 10 K/ps from 1,900 to 700 K, at no pressure. r²SCAN relaxed the cells to zero pressure, though a cube keeps a shear stress of about 1 GPa, and aged them: it put a vacancy (neutral, and +2) or a proton at each O, or a hydride beside each metal atom, relaxed, undid that and relaxed again, and kept any form that was over 0.04 eV lower with no O–O or metal–metal bond. A wider search can still find lower ones. A sputtered or ALD film isn't made so, and its structure may differ.", "known_errors": "Against PySCF's r²SCAN with all electrons in 11 small molecules, the gradients at In, Ga and Zn were on average 10 to 12% too small with the usual potentials, and 2 to 4% with semicore ones, which free the next s and p shells. With either they were about 4% too small at O, and 3% too large at H. In four cells of amorphous InGaZnO₄, semicore potentials raised In's by 10%, Ga's by 9% and Zn's by 4%. No value here is corrected for that. In five defects' cells with the usual potentials, a cutoff of 600 eV or four k-points moved an element's in r²SCAN by under 1% on average. No larger cell was tried, and no second code has repeated a film.", "lab_check": "Against seven measured couplings of Zn, Ga and O in crystalline oxides and hydroxides, r²SCAN's median miss was 20%, which misses our bar of 15%, LAK's 20% and HSE06's 18%. r²SCAN's were 20 to 26% too small at three Ga, 43% at the one Zn, and up to 17% too large at three O. With semicore potentials, which we tried afterwards, its median miss was 18%. We found none at In or H, or in a film.", "series": "Quadrupole couplings: added H atoms in amorphous In–Ga–Zn oxide (In:Ga:Zn = 2:1:1)", "cell": {"name": "cell 5, site 146", "atoms_with_no_defect": "In36 Ga18 Zn18 O99", "side_Å": 13.19, "film's_density_g/cm³": 6.1}, "charge": "−1", "hydrogen_is": "H on metal", "atoms_within_4_Å_of_the_defect_or_described_below,_by_their_numbers_in_this_cell,_xyz_in_Å": "H 171: 0.00 0.00 0.00; In 14: 0.91 -1.55 0.55; In 7: -1.34 1.37 -0.17; O 96: -2.48 -0.38 0.16; O 153: 2.52 -0.56 -0.65; O 143: 0.37 2.63 0.20; O 155: 1.64 0.02 2.11; In 1: 2.53 1.23 0.65; O 154: -0.39 -2.84 -0.59; O 104: -0.95 1.97 -2.10; O 146: -0.09 -1.01 -2.99; Zn 54: 1.82 -0.81 -2.62; O 149: 0.33 -2.35 2.40; Ga 42: -0.96 -2.41 -2.26; In 20: 1.04 2.76 -1.83; In 6: -2.52 -1.23 2.09; O 162: 1.46 1.18 -3.20; O 118: -2.54 0.75 2.75; O 128: -2.90 2.68 0.31; In 11: -0.79 0.77 -3.82; O 86: 2.35 -3.18 0.58", "about_this_form": ["This form came from a search for H on metal, which usually isn't the lowest at this charge: in r²SCAN a hydroxyl beside a metal–metal bond is often lower."], "nuclei": [{"nucleus": "²H of atom 171", "is": "an H on metal", "neighbours_(and_how_many_O_each_metal_has)": "In at 1.88 Å (5 O), In at 1.93 Å (4 O); nearest O at 2.52 and 2.66 Å", "C_Q_MHz": {"r²SCAN": 0.069, "LAK": 0.072, "HSE06": 0.071}, "η": {"r²SCAN": 0.09, "LAK": 0.09, "HSE06": 0.08}}, {"nucleus": "¹⁷O of atom 143", "is": "the most changed O within 4 Å", "neighbours_(and_how_many_O_each_metal_has)": "Ga at 1.85 Å (4 O), In at 2.14 Å (5 O), In at 2.16 Å (4 O), In at 2.62 Å (6 O)", "from_the_defect_Å": 2.67, "in_the_perfect_film": "Ga at 1.81 Å (4 O), In at 2.11 Å (5 O), In at 2.13 Å (5 O)", "moved_from_there_Å": 0.36, "in_the_perfect_film_in_r²SCAN": {"C_Q_MHz": 5.01, "η": 0.45}, "C_Q_MHz": {"r²SCAN": 3.99, "LAK": 3.75, "HSE06": 4.13}, "η": {"r²SCAN": 0.49, "LAK": 0.46, "HSE06": 0.5}}, {"nucleus": "¹¹⁵In of atom 14", "is": "the nearest metal to an H on metal", "neighbours": "O at 2.09, 2.16, 2.17, 2.24 and 2.33 Å; H at 1.88 Å; nearest metal Ga at 3.07 Å", "from_the_defect_Å": 1.88, "in_the_perfect_film": "O at 2.07, 2.08, 2.13, 2.13 and 2.29 Å; nearest metal Ga at 3.16 Å", "moved_from_there_Å": 0.18, "in_the_perfect_film_in_r²SCAN": {"C_Q_MHz": -215, "η": 0.22}, "C_Q_MHz": {"r²SCAN": -150, "LAK": -149, "HSE06": -154}, "η": {"r²SCAN": 0.12, "LAK": 0.12, "HSE06": 0.12}}], "other_atoms_within_4_Å": {"columns": "the atom (and its neighbours), its distance from the defect in Å, C_Q in MHz in the perfect film in r²SCAN, the same here in r²SCAN, LAK and HSE06, and η here in r²SCAN", "rows": ["In 7 (4 O and 1 H, was 5 O) 1.93 158 224 219 233 0.26", "O 96 (In3) 2.52 5.52 5.76 5.42 5.99 0.19", "O 153 (In3Zn) 2.66 3.02 -2.60 -2.51 -2.74 0.91", "O 155 (In3Ga, was In3) 2.67 4.13 3.95 3.63 4.20 0.43", "In 1 (6 O, was 5 O) 2.89 236 266 265 279 0.76", "O 154 (InGaZn) 2.93 5.31 4.91 4.57 5.09 0.31", "O 104 (In3) 3.04 4.42 4.11 3.83 4.31 0.22", "O 146 (InGaZn) 3.16 4.55 4.78 4.32 5.02 0.48", "Zn 54 (5 O) 3.29 -25.9 -22.2 -22.5 -23.1 0.41", "O 149 (In2Ga) 3.38 3.64 3.22 2.91 3.44 0.49", "Ga 42 (4 O) 3.44 13.6 16.0 16.1 16.7 0.70", "In 20 (5 O) 3.47 159 -107 -106 -114 0.96", "In 6 (4 O) 3.50 -317 -315 -309 -340 0.71", "O 162 (In2GaZn) 3.71 3.19 3.10 3.01 3.15 0.07", "O 118 (In2Zn) 3.82 5.16 -5.13 -4.72 -5.32 0.90", "O 128 (In2Ga) 3.96 4.99 4.77 4.35 5.02 0.84", "In 11 (6 O) 3.98 179 170 169 177 0.47", "O 86 (In2Ga) 4.00 4.76 5.07 4.74 5.30 0.47"]}, "run_times": ["r²SCAN ground state, with core levels and field gradients, in VASP, 2 runs (171 to 172 atoms): 573 to 950 s each on 16 vCPUs (AMD EPYC, Intel Xeon).", "LAK ground state, with core levels and field gradients, in VASP (172 atoms): 659 s on 16 vCPUs (Intel Xeon).", "HSE06 ground state, with core levels and field gradients, in VASP (172 atoms): 3,143 s on 16 vCPUs (AMD EPYC)."]}